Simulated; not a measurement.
{"formula": "Nb8PdSi2Sb4", "space_group": "I-42m", "property": "Mössbauer parameters", "of": {"nucleus": "121Sb"}, "method": {"name": "r²SCAN", "program": "dft", "known_error": "In our tests its isomer shifts missed 16 measured ones by 0.5 mm/s on average, and its quadrupole couplings missed 83 measured ones of various elements, three of them Sb's, by 10% in the median."}, "notes": ["The parameters are for atoms at rest. Velocities are for the γ ray of 37.13 keV. The coupling is eQVzz, for the ground level's tabulated quadrupole moment Q of −543 mb (Stone, IAEA, INDC(NDS)-0833, 2021).", "The isomer shift is against InSb, from the density at the nucleus by a straight line that is fitted to the measured shifts of 16 sites. In our tests that line put InSb itself at +0.47 mm/s, and not at zero. How well it ranks similar crystals hasn't been tested.", "Spin–orbit coupling is left out, which can move the gradients at and beside Sb. In our tests it moved some heavy elements' by next to nothing, and Bi's in Bi₂Se₃ by over half."], "values": {"sites": {"Sb": {"isomer_shift_mm_per_s": 2.35, "quadrupole_coupling_mm_per_s": -2.66, "Vzz_1e21_V_per_m2": 6.07, "asymmetry": 0.12, "Vzz_axis": "along c"}}}, "structure": {"cell": {"a": 10.513, "c": 4.976}, "sites": [["Nb", "16j", 0.0807, 0.2944, 0.245], ["Pd", "2a", 0, 0, 0], ["Si", "4c", 0, 0.5, 0], ["Sb", "8i", 0.1518, 0.1518, 0.7258]], "relaxed_in": "r²SCAN", "starting_structure": "a calculated one from the Materials Project"}, "ground_state": {"method": "r²SCAN", "program": "dft", "energy_above_hull_meV_per_atom": 0, "magnetic_order": "none"}, "notes_on_the_results": {"notes": ["By Löwdin's projections, Sb's valence shell holds 1.43 s and 3.56 p electrons, of which the p orbital along the axis of Vzz holds 1.18 electrons, and the two across it 1.19 each on average. These counts move charge from anions to cations, so they compare only between sites with like neighbours, and to about 0.03 electron. In our tests an imbalance of under 0.2 electron followed the gradient poorly. In a few test crystals an s electron was worth about −19 mm/s of shift, and a p electron +1."]}, "run_times": {"this_property": ["r²SCAN single point with electric field gradients (15 atoms, 648 k-points): 23 s on 16 vCPUs (AMD EPYC).", "r²SCAN single point with electric field gradients (15 atoms, 320 k-points): 41 s on 4 vCPUs (AMD EPYC).", "r²SCAN single point (15 atoms, 320 k-points): 61 s on 4 vCPUs (AMD EPYC).", "Together these used 13 vCPU-minutes."]}}